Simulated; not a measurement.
{"formula": "KPb2Cl5", "space_group": "P2_1/c", "property": "the optical frequencies, with the atoms that move in each", "method": {"name": "lattice dynamics at Γ, starting from the crystal as relaxed in rev-vdW-DF2", "program": "VASP 6.6.1", "run_in": "rev-vdW-DF2", "as_run": ["VASP calculated the vibrations at Γ from displacements in rev-vdW-DF2, for the relaxed crystal."], "in_general": "The harmonic frequencies at the zone centre of the primitive cell are calculated in the ground state's own method and magnetic order, for a metal or an insulator. They leave out the longitudinal shift, anharmonicity and the rest of the zone, so they can't show that a crystal is stable. Against 15 or more crystals' measurements, r²SCAN's and HSE06's highest frequency was typically 2 or 3% off, more if soft. Our DFT code gives the force constants, or VASP the forces on displaced atoms, from which our own scripts take them. The scripts impose the crystal's symmetry and the acoustic sum rule, and find the modes."}, "notes": ["VASP calculated the vibrations at Γ from displacements in rev-vdW-DF2, for the relaxed crystal."], "structure": {"cell": {"a": 8.832, "b": 7.914, "c": 12.5, "beta": 90.03}, "sites": [["K", "4e", 0.0087, 0.0502, 0.3296], ["Pb", "4e", 0.2451, 0.5681, 0.4935], ["Pb", "4e", 0.5062, 0.0134, 0.3244], ["Cl", "4e", 0.0416, 0.1788, 0.0853], ["Cl", "4e", 0.2637, 0.6893, 0.7211], ["Cl", "4e", 0.2707, 0.1575, 0.8116], ["Cl", "4e", 0.275, 0.5394, 0.9985], ["Cl", "4e", 0.4579, 0.1668, 0.0987]], "relaxed_in": "rev-vdW-DF2", "starting_structure": "a measured one from the Crystallography Open Database"}, "values": {"lowest_optical_vibration_at_Γ_in_cm⁻¹": 29, "highest_vibration_at_Γ_without_the_longitudinal_shift_in_cm⁻¹": 214}, "notes_on_the_results": {"notes": ["Optical vibrations at Γ in cm⁻¹, each with the element that has the largest share of its kinetic energy: 29 (94% Pb), 33 (83% Pb), 34 (87% Pb), 37 (94% Pb), 37 (93% Pb), 38 (85% Pb), 39 (87% Pb), 40 (58% Pb), 43 (91% Pb), 45 (49% Pb), 45 (81% Pb), 45 (81% Pb), 49 (74% Pb), 50 (81% Pb), 55 (52% Cl), 56 (62% Pb), 56 (71% Pb), 57 (74% Pb), 62 (76% Pb), 64 (49% Cl), 66 (74% Pb), 67 (56% Pb), 73 (39% Cl), 74 (59% Cl), 75 (43% Cl), 75 (35% Pb), 75 (70% Cl), 79 (65% Cl), 80 (41% K), 81 (82% Cl), 84 (43% Pb), 87 (55% Pb), 91 (79% Cl), 91 (62% Cl), 92 (54% K), 93 (49% K), 98 (49% Cl), 101 (76% Cl), 102 (69% Cl), 103 (61% Cl), 105 (69% Cl), 109 (50% K), 110 (56% K), 110 (50% Cl), 110 (75% Cl), 111 (87% Cl), 112 (57% K), 113 (84% Cl), 113 (79% Cl), 116 (75% Cl), 119 (78% Cl), 119 (64% K), 123 (81% Cl), 125 (48% K), 126 (95% Cl), 127 (84% Cl), 128 (87% Cl), 129 (71% Cl), 131 (94% Cl), 131 (93% Cl), 133 (72% Cl), 135 (94% Cl), 136 (97% Cl), 137 (93% Cl), 139 (96% Cl), 142 (92% Cl), 144 (93% Cl), 145 (97% Cl), 150 (92% Cl), 150 (96% Cl), 153 (97% Cl), 155 (96% Cl), 155 (95% Cl), 156 (86% Cl), 158 (97% Cl), 158 (95% Cl), 162 (95% Cl), 162 (95% Cl), 163 (97% Cl), 165 (96% Cl), 171 (96% Cl), 172 (93% Cl), 174 (95% Cl), 176 (94% Cl), 186 (94% Cl), 193 (94% Cl), 193 (95% Cl), 194 (98% Cl), 201 (96% Cl), 205 (97% Cl), 208 (93% Cl), 211 (97% Cl), 214 (99% Cl). In a polar crystal these are the transverse frequencies.", "Each element's frequency in cm⁻¹, if one of its atoms moved in every primitive cell, all in step, with the other atoms held, as a root mean square over sites and directions: K 101, Pb 68 and Cl 140. The root mean square of all the frequencies at Γ, with the three acoustic ones as zero, is 121 cm⁻¹."]}, "run_times": {"this_calculation": ["VASP, rev-vdW-DF2 forces in one displaced cell for Γ phonons, 48 runs (32 atoms, 12 k-points): 5.0 to 12 min each on 16 vCPUs, summing to 6.9 h."]}}